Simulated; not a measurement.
{"formula": "SnF4", "space_group": "I4/mmm", "property": "point defect", "of": {"defect": "F vacancy", "site": ["F", "4e", 0, 0, 0.2462]}, "method": {"name": "DD-RSH-CAM supercell at one k-point, with the atoms held where r²SCAN+rVV10 left them after a search in PBEsol, and corrected for its size", "program": "VASP 6.6.1, with our DFT code for the band gap and the permittivities, and pydefect 0.10.1 for the correction", "known_error": "Seven anion vacancies' levels were 0.2 eV from measured ones on average."}, "notes": ["VASP then ran DD-RSH-CAM on three of the defect's structures and on the perfect cell, with the atoms held. Those are the states that were stable in r²SCAN or might become so, and the hybrid hasn't tested any other charge. The valence-band top is the perfect cell's highest level, moved by r²SCAN's step from its k-point to the true top, and the gap of 9.5 eV is DD-RSH-CAM's by our DFT code. These values leave out spin–orbit coupling, which hardly changes the ground state's gap. DD-RSH-CAM's share of exact exchange falls from 100% at short range to 42% at long range, which is the inverse of the crystal's electronic permittivity, and is half way between at 0.3 Å.", "In our tests on seven alkali halides, DD-RSH-CAM's gap was within 0.45 eV of the measured one in five, and 0.8 and 1.3 eV too wide in the two fluorides. So this gap may be too wide, and levels may lie nearer one edge or both than is given.", "The remaining notes are on the crystal's structure and ground state.", "The gap of a halide in r²SCAN+rVV10 is typically 25 to 35% too narrow, by our tests."], "caution": "Some of these results are doubtful; see the notes after them.", "values": {"host_band_gap_eV": 9.53, "stable_charges": [1, -1], "further_charges_may_be_stable": true, "transition_levels": [{"charges": "+1/-1", "above_valence_band_eV": 7.17, "below_conduction_band_eV": 2.37}]}, "structure": {"cell": {"a": 4.062, "c": 7.67}, "sites": [["Sn", "2a", 0, 0, 0], ["F", "4c", 0, 0.5, 0], ["F", "4e", 0, 0, 0.2462]], "relaxed_in": "r²SCAN+rVV10", "starting_structure": "a measured one from the Crystallography Open Database"}, "ground_state": {"method": "r²SCAN+rVV10", "program": "our DFT code", "energy_above_hull_meV_per_atom": 0, "magnetic_order": "none"}, "notes_on_the_results": {"notes": ["Charges from +1 to −1 were calculated, in a supercell of 80 atoms whose images lie 11.2 Å apart. There, at one mean-value k-point, away from Γ, VASP relaxed six defect structures with PBEsol, and then, with r²SCAN+rVV10, the best at each charge that the defect held. A relaxation stops, often at its first step in the second functional, once it is predicted to gain under 4 meV more in the first or 8 meV in the second, and that gain is counted. One that runs out of steps may have up to 50 meV left. The size correction (after Kumagai and Oba) uses a static permittivity of 4.0 to 10.5 by axis. Of two sites it is on the one that is lowest at a charge of +1, by 0.98 eV in PBEsol. Its other charges were started only there, and on another site its levels may differ.", "As the Fermi level rises through the gap, the defect's charge goes from +1 to −1. (+1/−1) lies 7.17 eV above the valence-band top and 2.37 eV below the conduction-band bottom. It takes more than one electron at once, but there the charge 0 lies 0.00 eV higher, so near that a negative U isn't shown.", "Counting from the valence-band top, the study from r²SCAN+rVV10's energies, in HSE06's gap of 5.7 eV, has (+1/0) at 4.39 eV; (0/−1) at 4.59 eV. That puts (+1/0) 1.28 eV and (0/−1) 1.08 eV below HSE06's conduction-band bottom.", "At a charge of +1, its nearest Sn (at first 1.89 Å away) moves about 0.65 Å outwards. At a charge of −1, its nearest Sn (at first 1.89 Å away) moves about 0.4 Å inwards.", "At a charge of −1, DD-RSH-CAM leaves a force of 1.0 eV/Å, net of any in the perfect cell, on an atom, so that state might gain up to some tenths of an eV by relaxing.", "The remaining notes are on the crystal's structure and ground state.", "Learned potentials relaxed some other structures of this formula and put them higher, and DFT didn't calculate them, so one may still be lower."]}, "run_times": {"this_property": ["Our DFT code, r²SCAN DFPT permittivity and Born charges with their ground state (5 atoms, 128 k-points, further k-points of its own for the field's response): 8 s on 4 vCPUs (AMD EPYC).", "Our DFT code, RPA@r²SCAN dielectric matrix at one q-point with its ground state (5 atoms, 9 k-points, 568 empty bands, 150 eV screening cutoff): 5 s on 4 vCPUs (AMD EPYC).", "Our DFT code, DD-RSH-CAM single point (5 atoms, 75 k-points): 8 s on 16 vCPUs (AMD EPYC).", "Our DFT code, DD-RSH-CAM's screened stand-in single point with band energies (5 atoms, 75 k-points, bands at 1 k-point): 12 s on 16 vCPUs (AMD EPYC).", "Our DFT code, r²SCAN single point, 2 runs (5 atoms): 4 s (128 k-points) and 6 s (600 k-points) on 4 vCPUs (AMD EPYC).", "Our DFT code, r²SCAN single point with band energies, 3 runs (5 atoms): from 4 s (7×7×7 k-mesh, bands at 4 k-points) to 7 s (128 k-points, bands at 90 k-points) on 4 vCPUs (AMD EPYC), summing to 16 s.", "Our DFT code, HSE06 single point with band energies (5 atoms, 75 k-points, bands at 1 k-point): 8 s on 16 vCPUs (AMD EPYC).", "Our DFT code, r²SCAN DFPT Γ-point phonons, permittivity and Born charges with their ground state (5 atoms, 128 k-points, further k-points of its own for the field's response): 15 s on 4 vCPUs (AMD EPYC).", "pydefect, finite-size charge corrections, 7 runs: 2 to 3 s each on 4 vCPUs, summing to 19 s.", "Its runs, timed or not, include those on the perfect crystal, and the semilocal search for the defect's structures."]}}